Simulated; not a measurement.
{"material": "amorphous P₂Zr₂O₉ on 4H-SiC", "family": "amorphous insulators on GaN and silicon carbide", "design": {"channel": "4H-SiC", "host": "P", "guest": "Zr", "share": 0.5, "nitrogen": 0}, "what": "one cell of amorphous P₂Zr₂O₉", "formula": "Zr16O72P16", "method": "Quenched from the melt with the learned potential PET-MAD, which also gave the vibrations, and relaxed with its cell in r²SCAN (our DFT code). The gap with vibrations is from one snapshot, so its difference from the gap at rest is noisy. A gap is at Γ. It passes over one filled level for every 20 anions, and up to as many empty ones that are spread over fewer than ten atoms. The optical permittivity is from r²SCAN in VASP.", "check_against_measurements": {"summary": "Barriers for holes were compared with 18 photoemission values from three groups, mostly of simple oxides on GaN. A change of insulator within one group's values was 0.63 eV off, against 1.03 eV for predicting no change, but among the metal oxides alone it was hardly better than predicting no change. Barriers for electrons failed the same check (1.6 eV off, no better than no change), and oxynitrides, the interface's own dipole and the other properties are unchecked.", "properties": {"barrier for holes": {"bar": "missed, with an error in a change of 0.63 eV, where 0.5 was allowed and predicting no change gives 1.03", "least_change_taken_as_resolved": "0.65 eV"}}, "failed": {"barrier for electrons": "an error in a change of 1.63 eV, against a bar of 0.50 and 1.60 for predicting no change"}}, "known_limit": "Against 12 measured cases on GaN and SiC, ten of this method's conduction edges were within about 0.8 eV, as often high as low. MgO's was about 3 eV too low, and that of an oxide of Al and Ti 1.5 eV too high. So a change in the barrier for electrons between insulators was no better than predicting none.", "caveats": ["By our own rule, a cell is partly crystallised if its cations' strongest Bragg peak is over half a perfect crystal's. Glassy ones have 0.15 to 0.4 of it, and some lie between.", "The hybrid's gaps of these glasses can miss those of real films by about 2 eV either way. Silica's is 9.9 eV against a measured 8.9 (Afanas'ev and Stesmans, 2000), and MgO's barriers on GaN are 2.3 eV for holes and 0.1 for electrons, against a measured 1.2 and 2.8 (Supardan and colleagues, 2019)."], "quench_ps": 13.8, "partly_crystallised": false, "density_g_cm3": 3.435, "optical_permittivity_zz": 3.024, "gap_ev": {"r2scan": 4.806, "hse06": 5.918, "dielectric_dependent_pbe0": 7.514, "dielectric_dependent_pbe0_with_vibrations": 7.051}, "cations": {"P": {"anions_around": 4.0, "median_bond_angstrom": 1.53}, "Zr": {"anions_around": 6.062, "median_bond_angstrom": 2.1}}, "largest_force_left_ev_angstrom": 0.043, "structure_from_learned_potential": {"lattice_angstrom": [[11.479, 0.0, 0.0], [0.0, 11.479, 0.0], [0.0, 0.0, 11.479]], "sites_fractional": [["P", 0.2771, 0.8258, 0.4456], ["P", 0.1826, 0.9802, 0.6299], ["O", 0.797, 0.3325, 0.7626], ["O", 0.8483, 0.94, 0.629], ["O", 0.7937, 0.4797, 0.9696], ["O", 0.4862, 0.9591, 0.634], ["O", 0.9206, 0.2905, 0.366], ["Zr", 0.643, 0.5106, 0.3247], ["O", 0.3906, 0.5111, 0.529], ["O", 0.7967, 0.4462, 0.2708], ["P", 0.2257, 0.3202, 0.3496], ["O", 0.0939, 0.3198, 0.6766], ["O", 0.0496, 0.5957, 0.1687], ["Zr", 0.3592, 0.1286, 0.6837], ["P", 0.4806, 0.2439, 0.0705], ["P", 0.8327, 0.0334, 0.5354], ["O", 0.8445, 0.7533, 0.821], ["O", 0.0081, 0.9745, 0.9466], ["O", 0.6718, 0.6815, 0.2889], ["O", 0.484, 0.5238, 0.2602], ["O", 0.4644, 0.1633, 0.536], ["P", 0.6683, 0.5156, 0.9412], ["Zr", 0.528, 0.0038, 0.4742], ["O", 0.183, 0.5848, 0.5034], ["Zr", 0.7191, 0.4462, 0.641], ["O", 0.7021, 0.042, 0.5018], ["O", 0.0593, 0.9899, 0.6727], ["Zr", 0.637, 0.2405, 0.8094], ["O", 0.9008, 0.0097, 0.4201], ["O", 0.5899, 0.2459, 0.1564], ["O", 0.1897, 0.2486, 0.2443], ["O", 0.245, 0.2198, 0.8013], ["O", 0.275, 0.7636, 0.87], ["O", 0.7869, 0.9649, 0.8737], ["Zr", 0.0964, 0.2672, 0.0878], ["O", 0.5761, 0.8507, 0.1813], ["Zr", 0.8682, 0.0205, 0.2449], ["Zr", 0.1377, 0.595, 0.3274], ["O", 0.1399, 0.3055, 0.4491], ["O", 0.4244, 0.1239, 0.0835], ["O", 0.4197, 0.6584, 0.9959], ["O", 0.7557, 0.1736, 0.9463], ["Zr", 0.9482, 0.9, 0.7848], ["Zr", 0.9814, 0.2932, 0.537], ["O", 0.8678, 0.4177, 0.5614], ["O", 0.0258, 0.2985, 0.9356], ["O", 0.2271, 0.4509, 0.3104], ["Zr", 0.1483, 0.6336, 0.7979], ["O", 0.7724, 0.8728, 0.2756], ["O", 0.7791, 0.0029, 0.0909], ["O", 0.1573, 0.0924, 0.0564], ["O", 0.6199, 0.4825, 0.4898], ["O", 0.6853, 0.0988, 0.7296], ["P", 0.2182, 0.3309, 0.7315], ["O", 0.7458, 0.1571, 0.2749], ["P", 0.7438, 0.0444, 0.9714], ["Zr", 0.4686, 0.342, 0.5143], ["O", 0.5979, 0.301, 0.3633], ["O", 0.2198, 0.0839, 0.5569], ["O", 0.3382, 0.8489, 0.071], ["Zr", 0.4795, 0.9535, 0.0784], ["O", 0.6076, 0.0171, 0.9678], ["O", 0.5395, 0.0928, 0.3057], ["P", 0.7267, 0.7074, 0.7895], ["O", 0.6218, 0.4507, 0.8356], ["O", 0.3545, 0.7221, 0.4963], ["O", 0.0024, 0.5333, 0.7911], ["O", 0.271, 0.973, 0.7288], ["O", 0.9749, 0.3688, 0.1737], ["P", 0.3035, 0.6051, 0.5573], ["Zr", 0.4141, 0.5197, 0.1101], ["Zr", 0.5869, 0.9696, 0.7764], ["O", 0.2578, 0.6113, 0.1584], ["O", 0.0167, 0.9431, 0.1666], ["O", 0.483, 0.1218, 0.8013], ["O", 0.351, 0.297, 0.3854], ["O", 0.5914, 0.851, 0.3976], ["O", 0.1994, 0.7695, 0.3543], ["O", 0.3597, 0.9206, 0.4112], ["O", 0.1924, 0.8647, 0.5481], ["O", 0.5848, 0.3258, 0.6525], ["O", 0.1779, 0.4374, 0.0644], ["P", 0.6201, 0.1958, 0.2827], ["P", 0.9215, 0.4003, 0.2909], ["P", 0.1494, 0.5661, 0.0858], ["O", 0.3969, 0.341, 0.1052], ["O", 0.7381, 0.6111, 0.6982], ["O", 0.4706, 0.861, 0.9172], ["O", 0.0597, 0.774, 0.7611], ["O", 0.2273, 0.4457, 0.7939], ["O", 0.1309, 0.6296, 0.9737], ["O", 0.6409, 0.7977, 0.7491], ["P", 0.3683, 0.7769, 0.9579], ["P", 0.6539, 0.8144, 0.2874], ["O", 0.5322, 0.2729, 0.9551], ["O", 0.9904, 0.4965, 0.3579], ["P", 0.0408, 0.0279, 0.0639], ["O", 0.9616, 0.1337, 0.1118], ["Zr", 0.9217, 0.4066, 0.8621], ["O", 0.6717, 0.6505, 0.9052], ["O", 0.2906, 0.6361, 0.683], ["O", 0.3195, 0.3135, 0.6355], ["O", 0.5909, 0.5077, 0.0488], ["O", 0.8825, 0.1525, 0.5765]]}, "structure_after_r2scan": {"lattice_angstrom": [[11.224, 0.129, 0.214], [0.129, 11.249, 0.015], [0.214, 0.015, 11.901]], "sites_fractional": [["P", 0.2563, 0.8462, 0.4476], ["P", 0.1457, 0.0155, 0.6035], ["O", 0.8019, 0.317, 0.7596], ["O", 0.8605, 0.927, 0.6195], ["O", 0.7951, 0.4613, 0.9487], ["O", 0.4927, 0.9678, 0.6465], ["O", 0.9391, 0.2895, 0.3685], ["Zr", 0.6392, 0.5023, 0.3345], ["O", 0.3816, 0.5236, 0.5122], ["O", 0.7972, 0.4381, 0.2812], ["P", 0.2362, 0.3375, 0.3493], ["O", 0.0857, 0.3244, 0.6927], ["O", 0.047, 0.6056, 0.1669], ["Zr", 0.3793, 0.1367, 0.6921], ["P", 0.4898, 0.2341, 0.0837], ["P", 0.8354, 0.0206, 0.5294], ["O", 0.8468, 0.7444, 0.7969], ["O", 0.0079, 0.9862, 0.9481], ["O", 0.6747, 0.6742, 0.2975], ["O", 0.4914, 0.5186, 0.2515], ["O", 0.4567, 0.1638, 0.5343], ["P", 0.667, 0.5034, 0.9296], ["Zr", 0.5237, 0.9987, 0.4821], ["O", 0.1678, 0.5984, 0.49], ["Zr", 0.7213, 0.4267, 0.638], ["O", 0.7005, 0.0251, 0.5057], ["O", 0.0515, 0.0149, 0.6967], ["Zr", 0.6456, 0.2321, 0.8184], ["O", 0.9031, 0.995, 0.414], ["O", 0.5944, 0.2406, 0.1699], ["O", 0.1957, 0.2601, 0.2538], ["O", 0.246, 0.2157, 0.8], ["O", 0.2934, 0.7656, 0.8526], ["O", 0.7855, 0.9384, 0.8897], ["Zr", 0.108, 0.2736, 0.0959], ["O", 0.5696, 0.8383, 0.1874], ["Zr", 0.8732, 0.013, 0.2449], ["Zr", 0.135, 0.6109, 0.3199], ["O", 0.1507, 0.3399, 0.4517], ["O", 0.4308, 0.1137, 0.1025], ["O", 0.4118, 0.6468, 0.9895], ["O", 0.7698, 0.1588, 0.9428], ["Zr", 0.9443, 0.9023, 0.7865], ["Zr", 0.9991, 0.2747, 0.5314], ["O", 0.8759, 0.4015, 0.5632], ["O", 0.0396, 0.3123, 0.9512], ["O", 0.2415, 0.4678, 0.3017], ["Zr", 0.15, 0.6352, 0.8076], ["O", 0.765, 0.8719, 0.2781], ["O", 0.7813, 0.9981, 0.096], ["O", 0.1651, 0.0954, 0.0548], ["O", 0.6132, 0.4742, 0.4984], ["O", 0.697, 0.0832, 0.7422], ["P", 0.215, 0.3322, 0.7388], ["O", 0.7549, 0.1554, 0.2821], ["P", 0.7473, 0.0319, 0.979], ["Zr", 0.4666, 0.3477, 0.5198], ["O", 0.6019, 0.301, 0.3692], ["O", 0.1264, 0.1194, 0.5263], ["O", 0.3309, 0.8472, 0.0548], ["Zr", 0.4792, 0.9403, 0.0801], ["O", 0.6082, 0.0135, 0.9764], ["O", 0.5455, 0.0893, 0.3215], ["P", 0.728, 0.6943, 0.7751], ["O", 0.6159, 0.4368, 0.8311], ["O", 0.3294, 0.7441, 0.5095], ["O", 0.0014, 0.5417, 0.8014], ["O", 0.2667, 0.0085, 0.6562], ["O", 0.9837, 0.375, 0.1804], ["P", 0.2854, 0.6132, 0.5476], ["Zr", 0.4093, 0.5147, 0.1131], ["Zr", 0.5904, 0.9577, 0.7851], ["O", 0.2575, 0.635, 0.1625], ["O", 0.0237, 0.9397, 0.1572], ["O", 0.4854, 0.1171, 0.8155], ["O", 0.3622, 0.3077, 0.3847], ["O", 0.576, 0.844, 0.3966], ["O", 0.1957, 0.788, 0.3509], ["O", 0.3448, 0.9416, 0.4244], ["O", 0.1495, 0.8938, 0.5294], ["O", 0.58, 0.3083, 0.6566], ["O", 0.2018, 0.4543, 0.0709], ["P", 0.6247, 0.1927, 0.2921], ["P", 0.9289, 0.4018, 0.2968], ["P", 0.1555, 0.584, 0.0889], ["O", 0.3983, 0.3324, 0.1108], ["O", 0.7404, 0.5937, 0.69], ["O", 0.4868, 0.8483, 0.9207], ["O", 0.0691, 0.7848, 0.7703], ["O", 0.2257, 0.443, 0.807], ["O", 0.1397, 0.6466, 0.9793], ["O", 0.6379, 0.7859, 0.7363], ["P", 0.373, 0.7706, 0.949], ["P", 0.6475, 0.808, 0.2911], ["O", 0.5481, 0.2565, 0.9716], ["O", 0.9892, 0.507, 0.3539], ["P", 0.0445, 0.0326, 0.0611], ["O", 0.9661, 0.1391, 0.1181], ["Zr", 0.9384, 0.3915, 0.8449], ["O", 0.6734, 0.6401, 0.8905], ["O", 0.2677, 0.6228, 0.672], ["O", 0.3158, 0.3216, 0.6399], ["O", 0.5876, 0.5001, 0.0356], ["O", 0.8757, 0.145, 0.5635]]}, "run_times": ["r²SCAN and HSE06 on the channel's crystal in our DFT code (8 atoms): 8 s on 16 vCPUs (Intel Xeon).", "melt, quench and vibrations of the glass with PET-MAD, 6 runs (104 atoms): 822 to 900 s each on 4 vCPUs (Intel Xeon).", "r²SCAN relaxation of the glass in our DFT code, 6 runs (104 atoms): 122 to 902 s each on 16 vCPUs (AMD EPYC, Intel Xeon).", "levels of the glass in our DFT code, once with HSE06 and twice with dielectric-dependent PBE0, 6 runs (104 atoms): 188 to 591 s each on 16 vCPUs (AMD EPYC, Intel Xeon).", "melt and quench of the insulator on the channel with PET-MAD, 10 runs (284 atoms): 735 to 1,590 s each on 16 vCPUs (AMD EPYC, Intel Xeon).", "r²SCAN relaxation of the stack in our DFT code, 10 runs (380 atoms): 234 to 702 s each on 16 vCPUs (AMD EPYC, Intel Xeon)."]}